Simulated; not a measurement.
{"formula": "Sr6AsN2Cl3", "space_group": "C2/m", "property": "refractive index and optical absorption", "method": {"name": "r²SCAN+rVV10 by independent particles, moved to HSE06's gap, without excitons, local fields, phonons or spin–orbit coupling", "program": "dft", "known_error": "In our tests on 54 crystals with direct gaps over 1.2 eV, it missed the refractive index measured below the gap by 3% on average, while Abbe numbers were about a quarter too high, and absorption near the edge was often only half the measured."}, "notes": ["The onsets share the error of HSE06's gap. In our tests on 150 semiconductors to which it gave 1 to 4 eV, HSE06 missed the measured gap by 0.3 eV on average, and was up to about 1 eV too narrow in ionic ones.", "Coordinates of k are in the reciprocal axes of the conventional cell.", "The remaining notes are on the crystal's structure and ground state.", "The gap in r²SCAN+rVV10 is typically 20 to 30% too narrow, by our tests."], "structure": {"cell": {"a": 7.049, "b": 12.207, "c": 7.455, "beta": 108.6}, "sites": [["Sr", "4i", 0.3014, 0, 0.7994], ["Sr", "8j", 0.248, 0.3154, 0.8005], ["As", "2a", 0, 0, 0], ["N", "4g", 0, 0.3331, 0], ["Cl", "2d", 0, 0.5, 0.5], ["Cl", "4h", 0, 0.163, 0.5]], "relaxed_in": "r²SCAN+rVV10", "starting_structure": "a calculated one from the Alexandria database"}, "values": {"refractive_index_at_long_wavelengths": 2.16, "electronic_permittivity": 4.66, "refractive_index_at_589_nm": 2.33, "refractive_index_at_589_nm_by_polarisation": {"perpendicular to the ab plane": 2.28, "along b": 2.35, "along a": 2.35}, "birefringence_at_long_wavelengths": 0.029, "birefringence_at_589_nm": 0.063, "abbe_number": null, "onset_of_direct_absorption_at_1_per_μm_eV": 2.67, "onset_above_band_gap_eV": 0.16, "onset_of_direct_absorption_at_10_per_μm_eV": 3.01, "direct_absorption_at_589_nm_per_μm": 0, "efficiency_of_an_ideal_solar_cell_0.5_μm_thick_by_direct_absorption_percent": 9.8}, "ground_state": {"method": "r²SCAN+rVV10", "program": "dft", "energy_above_hull_meV_per_atom": 49, "magnetic_order": "none"}, "notes_on_the_results": {"notes": ["Every transition is moved up by 0.59 eV, which makes the least direct gap 2.51 eV, as in HSE06. That is also its band gap.", "The transition across r²SCAN+rVV10's least direct gap, at the zone-boundary point k = (0, 1, 0), is weak: its Kane energy 2|p|²/m is 0.07 eV, as a mean over polarisations. The first transition at that point whose mean Kane energy is 1 eV or more lies 1.16 eV higher.", "Some polarisation reaches 1 per μm at 2.64 eV, and at 2.77 eV all of them do, a spread of 0.12 eV. The first polarisation lies along b and the last nearly perpendicular to the ab plane, 90° apart.", "Up to 10 eV, the mean ε₂, smoothed by 0.1 eV, has peaks of 4.4 at 4.7 eV and 4.1 at 8.0 eV.", "The mean index rises by 0.2160 from 656 to 486 nm, for an Abbe number of 6.1, which doesn't count, since the crystal absorbs at or near those wavelengths.", "Sunlight (AM1.5G) offers 6.1 mA/cm² above the band gap of 2.51 eV, of which a film 500 nm thick on a mirror, with no reflection at its front, absorbs 4.8. With only the radiative loss of a perfect absorber with that gap, a film's efficiency would be 9.8%."]}, "run_times": {"this_property": ["HSE06 single point with band energies (12 atoms, 36 k-points, bands at 4 k-points): 25 s on 16 vCPUs (Intel Xeon).", "r²SCAN+rVV10 single point with independent-particle optics (12 atoms, 63 k-points, 139 bands, k·p interpolation between the k-points): 2.9 min on 4 vCPUs (Intel Xeon).", "r²SCAN+rVV10 single point with independent-particle optics (12 atoms, 63 k-points, 1 k-point for the optics, 52 empty bands): 65 s on 4 vCPUs (Intel Xeon).", "Together these used 22 vCPU-minutes."]}}